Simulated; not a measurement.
{"formula": "Y4SiSbSe2", "space_group": "P2/m", "property": "optical response and colour of a metal", "method": {"name": "r²SCAN+rVV10", "program": "dft", "known_error": "In our tests on 21 metals, its reflectance near 633 nm missed the measured one by 4 percentage points in the median, but by 19 to 28 in copper, TiN and AuAl₂, and in an earlier test by 38 in VN."}, "notes": ["The spectrum is that of independent particles, without local fields or spin–orbit coupling. The free electrons' damping isn't calculated, but taken as 0.1 eV. The transitions between bands are smeared by 0.1 eV, and their lifetimes, which would smooth peaks and dips, are left out.", "A reflectance is a flat surface's at normal incidence, and the colour is that of its mirror reflection in daylight. They and ε are means over polarisations. The film is free-standing and has that mean ε, and the sunlight is AM1.5G. The sphere is far smaller than the wavelength, and a value for a range is a mean over photon energy.", "The lowest plasmon is taken as the first energy at which ε₁ rises through zero with an ε₂ under 2, or under 5 if that zero is sharp. The strongest peak of energy loss can lie far higher."], "values": {"unscreened_plasma_energy_of_free_electrons_eV": 3.7, "least_unscreened_plasma_energy_over_polarisations_eV": 3.61, "polarisation_of_plasmon_and_onset": "none, as they are those of the mean ε", "lowest_plasmon_eV": 0.96, "interband_onset_eV": null, "width_of_clear_window_above_plasmon_eV": 0.0, "reflectance_percent": {"450 nm": 33, "550 nm": 34, "633 nm": 36, "650 nm": 36}, "permittivity_at_633_nm": {"ε1": 6.6, "ε2": 9.8}, "interband_ε2": {"0.5 eV": 1.3, "0.75 eV": 0.34, "1 eV": 1.4, "1.25 eV": 4.9, "1.5 eV": 7.5, "2 eV": 9.5, "3 eV": 8.1, "5 eV": 7.9}, "colour_CIELAB": {"L*": 65, "a*": 1, "b*": 2, "C*": 2}, "sunlight_absorbed_by_an_opaque_piece_percent": 62, "daylight_through_a_10_nm_film_percent": 43, "width_of_hyperbolic_range_eV": 0.0, "absorption_of_a_small_sphere_in_water_um2_per_um3": {"400 to 700 nm": 15, "700 to 1350 nm": 7.7}, "mean_interband_ε2_from_800_to_2500_nm": 3.0}, "structure": {"cell": {"a": 7.208, "b": 4.163, "c": 7.257, "beta": 109.37}, "sites": [["Y", "2m", 0.2477, 0, 0.7631], ["Y", "2n", 0.2406, 0.5, 0.2353], ["Si", "1a", 0, 0, 0], ["Sb", "1f", 0, 0.5, 0.5], ["Se", "1e", 0.5, 0.5, 0], ["Se", "1g", 0.5, 0, 0.5]], "relaxed_in": "r²SCAN+rVV10", "starting_structure": "a calculated one from the Alexandria database"}, "ground_state": {"method": "r²SCAN+rVV10", "program": "dft", "energy_above_hull_meV_per_atom": 39, "magnetic_order": "none"}, "notes_on_the_results": {"notes": ["The free electrons' plasma energy is 3.70 eV (3.8 along b, 3.7 along a and 3.6 perpendicular to the ab plane). With the transitions between bands, the lowest plasmon lies at 0.96 eV, where the mean ε₁ rises through zero and ε₂, with the free electrons' part, is 2.6. With such a loss a zero counts only if its width is under a fifth of its energy, and this one's width is 0.12 eV, which depends on the assumed damping.", "Up to 8 eV, the mean ε₂ of the transitions between bands has local peaks of 9.6 at 2.0 eV and 8.3 at 5.4 eV. It is already over 1 at 0.3 eV, the lowest energy that is looked at, so no onset is given. But it falls under 1 higher up. Counting only energies below 5 eV, it stays there longest from 0.54 eV, and that stretch ends at 0.96 eV. It is over 1 at the plasmon, so no clear window, in which it would stay under 1, opens there.", "Between 0.5 and 5 eV, a small sphere of it in water absorbs with its most prominent peak at 0.88 eV, where its cross-section for each volume is 30 μm² per μm³ and ε is −2.6 + 2.1i for the polarisation that absorbs most. By 5 eV that cross-section has risen further, to 44. The sphere's plasmon needs ε₁ near −3.5 and a small ε₂.", "From 5.94 eV to 7.02 eV, ε₁ is negative for one polarisation and positive for another, and that is the widest of several such stretches. But to count as hyperbolic it has to be larger in size than ε₂ in both, and no such range is 0.05 eV wide. Within that stretch it comes nearest at 6.45 eV, where ε is −1.0 + 7.0i at 5° from c and 1.0 + 6.8i nearly perpendicular to the bc plane."]}, "run_times": {"this_property": ["r²SCAN+rVV10 single point with independent-particle optics (8 atoms, 288 k-points, 72-point k-mesh for the optics, 126 bands, k·p interpolation between the k-points): 31 s on 16 vCPUs (AMD EPYC)."]}}